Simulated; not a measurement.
{"material": "amorphous La₀.₈Zn₀.₂O₁.₄ on GaN", "family": "amorphous insulators on GaN and silicon carbide", "design": {"channel": "GaN", "host": "La", "guest": "Zn", "share": 0.2, "nitrogen": 0}, "what": "one cell of amorphous La₀.₈Zn₀.₂O₁.₄", "formula": "La32Zn8O56", "method": "Quenched from the melt with the learned potential PET-MAD, which also gave the vibrations, and relaxed with its cell in r²SCAN (our DFT code). The gap with vibrations is from one snapshot, so its difference from the gap at rest is noisy. A gap is at Γ. It passes over one filled level for every 20 anions, and up to as many empty ones that are spread over fewer than ten atoms. The optical permittivity is from r²SCAN in VASP.", "check_against_measurements": {"summary": "Barriers for holes were compared with 18 photoemission values from three groups, mostly of simple oxides on GaN. A change of insulator within one group's values was 0.63 eV off, against 1.03 eV for predicting no change, but among the metal oxides alone it was hardly better than predicting no change. Barriers for electrons failed the same check (1.6 eV off, no better than no change), and oxynitrides, the interface's own dipole and the other properties are unchecked.", "properties": {"barrier for holes": {"bar": "missed, with an error in a change of 0.63 eV, where 0.5 was allowed and predicting no change gives 1.03", "least_change_taken_as_resolved": "0.65 eV"}}, "failed": {"barrier for electrons": "an error in a change of 1.63 eV, against a bar of 0.50 and 1.60 for predicting no change"}}, "known_limit": "Against 12 measured cases on GaN and SiC, ten of this method's conduction edges were within about 0.8 eV, as often high as low. MgO's was about 3 eV too low, and that of an oxide of Al and Ti 1.5 eV too high. So a change in the barrier for electrons between insulators was no better than predicting none.", "caveats": ["By our own rule, a cell is partly crystallised if its cations' strongest Bragg peak is over half a perfect crystal's. Glassy ones have 0.15 to 0.4 of it, and some lie between.", "The hybrid's gaps of these glasses can miss those of real films by about 2 eV either way. Silica's is 9.9 eV against a measured 8.9 (Afanas'ev and Stesmans, 2000), and MgO's barriers on GaN are 2.3 eV for holes and 0.1 for electrons, against a measured 1.2 and 2.8 (Supardan and colleagues, 2019)."], "quench_ps": 13.8, "partly_crystallised": true, "density_g_cm3": 6.138, "optical_permittivity_zz": 4.29, "gap_ev": {"r2scan": 3.558, "hse06": 4.609, "dielectric_dependent_pbe0": 5.192, "dielectric_dependent_pbe0_with_vibrations": 5.0}, "cations": {"La": {"anions_around": 6.5, "median_bond_angstrom": 2.472}, "Zn": {"anions_around": 3.875, "median_bond_angstrom": 1.981}}, "largest_force_left_ev_angstrom": 0.171, "structure_from_learned_potential": {"lattice_angstrom": [[11.708, 0.0, 0.0], [0.0, 11.708, 0.0], [0.0, 0.0, 11.708]], "sites_fractional": [["O", 0.9615, 0.5618, 0.7533], ["La", 0.6587, 0.8529, 0.1872], ["O", 0.0227, 0.8466, 0.6856], ["Zn", 0.1779, 0.242, 0.9893], ["La", 0.8715, 0.9592, 0.6333], ["O", 0.569, 0.1238, 0.5176], ["O", 0.1464, 0.396, 0.8817], ["La", 0.8934, 0.7717, 0.3841], ["O", 0.7902, 0.0303, 0.7985], ["O", 0.5523, 0.2103, 0.9278], ["O", 0.0014, 0.2032, 0.7839], ["O", 0.3112, 0.3266, 0.0562], ["O", 0.4881, 0.1518, 0.1615], ["Zn", 0.6403, 0.003, 0.418], ["La", 0.5793, 0.5924, 0.0346], ["La", 0.1949, 0.4907, 0.0655], ["O", 0.3181, 0.9386, 0.1264], ["Zn", 0.6766, 0.3235, 0.9302], ["La", 0.1775, 0.5748, 0.7881], ["Zn", 0.9396, 0.2455, 0.6369], ["O", 0.5936, 0.4607, 0.8862], ["O", 0.4391, 0.2403, 0.7049], ["La", 0.338, 0.7554, 0.0344], ["La", 0.9534, 0.5037, 0.5417], ["La", 0.166, 0.8135, 0.5429], ["O", 0.7392, 0.719, 0.0493], ["O", 0.2678, 0.6418, 0.4544], ["O", 0.0257, 0.2454, 0.0341], ["O", 0.9332, 0.5078, 0.3363], ["O", 0.2678, 0.6445, 0.1918], ["O", 0.0345, 0.682, 0.487], ["O", 0.3597, 0.3306, 0.4404], ["La", 0.4107, 0.0573, 0.9627], ["La", 0.3987, 0.5179, 0.5435], ["O", 0.8762, 0.1321, 0.5323], ["La", 0.6317, 0.7433, 0.5432], ["O", 0.5894, 0.391, 0.527], ["O", 0.7503, 0.3071, 0.7836], ["La", 0.1304, 0.9669, 0.2346], ["La", 0.118, 0.8779, 0.8641], ["O", 0.2689, 0.1619, 0.8829], ["O", 0.1383, 0.6989, 0.9565], ["O", 0.0539, 0.9742, 0.034], ["O", 0.0165, 0.1648, 0.2903], ["La", 0.1624, 0.2428, 0.4082], ["Zn", 0.9101, 0.0692, 0.3742], ["O", 0.0765, 0.336, 0.5695], ["O", 0.2547, 0.8886, 0.3785], ["La", 0.6806, 0.1746, 0.1493], ["La", 0.946, 0.6988, 0.0541], ["La", 0.3957, 0.7498, 0.332], ["O", 0.3019, 0.4439, 0.7062], ["O", 0.4404, 0.8505, 0.556], ["La", 0.4096, 0.3721, 0.8716], ["O", 0.5161, 0.9379, 0.3254], ["La", 0.1261, 0.5939, 0.3205], ["La", 0.7067, 0.8589, 0.8884], ["O", 0.5442, 0.4508, 0.1919], ["La", 0.4325, 0.7987, 0.7528], ["O", 0.748, 0.8982, 0.4855], ["La", 0.2046, 0.2457, 0.7104], ["La", 0.4002, 0.3205, 0.233], ["O", 0.3468, 0.5572, 0.9459], ["O", 0.3139, 0.8949, 0.8869], ["La", 0.7288, 0.2479, 0.4581], ["La", 0.6841, 0.4765, 0.6864], ["Zn", 0.4047, 0.0278, 0.2322], ["La", 0.6193, 0.141, 0.7476], ["La", 0.376, 0.0255, 0.4873], ["La", 0.9125, 0.0877, 0.9601], ["O", 0.8037, 0.2808, 0.0289], ["O", 0.2189, 0.1105, 0.5654], ["O", 0.7552, 0.3257, 0.2817], ["O", 0.2899, 0.1195, 0.3136], ["La", 0.946, 0.3475, 0.2009], ["O", 0.7646, 0.5922, 0.5246], ["O", 0.8284, 0.3631, 0.5818], ["La", 0.9439, 0.3754, 0.8874], ["O", 0.5378, 0.9768, 0.8161], ["O", 0.0013, 0.9357, 0.4114], ["O", 0.5223, 0.6203, 0.4174], ["O", 0.5295, 0.6159, 0.6671], ["La", 0.6787, 0.5207, 0.339], ["O", 0.5276, 0.7511, 0.9235], ["O", 0.7242, 0.713, 0.3022], ["O", 0.2443, 0.7418, 0.7127], ["O", 0.0204, 0.7621, 0.2287], ["Zn", 0.9114, 0.7208, 0.7534], ["O", 0.985, 0.4975, 0.0574], ["O", 0.1622, 0.3993, 0.2575], ["Zn", 0.4702, 0.2715, 0.5484], ["O", 0.7618, 0.7832, 0.7063], ["O", 0.7498, 0.0767, 0.3141], ["O", 0.7389, 0.0005, 0.0543], ["O", 0.9167, 0.8126, 0.897], ["O", 0.5034, 0.7382, 0.1605]]}, "structure_after_r2scan": {"lattice_angstrom": [[11.779, 0.34, -0.621], [0.34, 11.235, -0.384], [-0.621, -0.384, 12.043]], "sites_fractional": [["O", 0.9809, 0.5681, 0.7389], ["La", 0.6362, 0.8859, 0.1588], ["O", 0.0363, 0.8565, 0.6988], ["Zn", 0.1743, 0.2253, 0.9807], ["La", 0.8936, 0.0031, 0.6274], ["O", 0.5759, 0.1123, 0.5361], ["O", 0.1445, 0.3894, 0.8683], ["La", 0.8761, 0.7999, 0.3573], ["O", 0.7766, 0.0268, 0.7799], ["O", 0.5677, 0.2194, 0.9434], ["O", 0.9798, 0.1828, 0.7355], ["O", 0.323, 0.289, 0.04], ["O", 0.4966, 0.0718, 0.1288], ["Zn", 0.6476, 0.012, 0.4158], ["La", 0.6907, 0.5975, 0.0485], ["La", 0.2072, 0.4792, 0.0625], ["O", 0.3056, 0.8747, 0.1683], ["Zn", 0.697, 0.3225, 0.9449], ["La", 0.1803, 0.5764, 0.7844], ["Zn", 0.9052, 0.281, 0.617], ["O", 0.5998, 0.4692, 0.9118], ["O", 0.3982, 0.1913, 0.7446], ["La", 0.3774, 0.7281, 0.0438], ["La", 0.9288, 0.5312, 0.5313], ["La", 0.1558, 0.8176, 0.5368], ["O", 0.8119, 0.6003, 0.9151], ["O", 0.2618, 0.6456, 0.4395], ["O", 0.0232, 0.2586, 0.0137], ["O", 0.9959, 0.4452, 0.3629], ["O", 0.2893, 0.6166, 0.1899], ["O", 0.02, 0.6887, 0.4617], ["O", 0.3594, 0.3246, 0.4633], ["La", 0.414, 0.0732, 0.9355], ["La", 0.39, 0.546, 0.5637], ["O", 0.8243, 0.1701, 0.5089], ["La", 0.6349, 0.76, 0.5441], ["O", 0.5519, 0.364, 0.6523], ["O", 0.7763, 0.318, 0.8134], ["La", 0.1262, 0.9707, 0.2467], ["La", 0.1321, 0.9013, 0.8909], ["O", 0.2123, 0.0973, 0.877], ["O", 0.1442, 0.7023, 0.9529], ["O", 0.0495, 0.9666, 0.0564], ["O", 0.0019, 0.1686, 0.2936], ["La", 0.1341, 0.2758, 0.4201], ["Zn", 0.8902, 0.0954, 0.3736], ["O", 0.048, 0.3493, 0.5802], ["O", 0.2492, 0.8971, 0.3987], ["La", 0.6586, 0.1921, 0.152], ["La", 0.9693, 0.7325, 0.0511], ["La", 0.384, 0.7477, 0.3314], ["O", 0.3065, 0.4269, 0.6995], ["O", 0.4398, 0.8601, 0.5702], ["La", 0.4272, 0.3795, 0.8739], ["O", 0.513, 0.9286, 0.3396], ["La", 0.1192, 0.59, 0.3069], ["La", 0.7139, 0.8551, 0.8693], ["O", 0.5736, 0.3234, 0.3015], ["La", 0.4309, 0.8057, 0.7512], ["O", 0.7556, 0.902, 0.4952], ["La", 0.1724, 0.2265, 0.7169], ["La", 0.368, 0.2902, 0.2591], ["O", 0.3385, 0.5495, 0.9402], ["O", 0.3336, 0.8757, 0.9071], ["La", 0.6436, 0.2892, 0.4921], ["La", 0.6928, 0.5147, 0.7441], ["Zn", 0.3989, 0.0024, 0.2226], ["La", 0.6132, 0.1458, 0.7444], ["La", 0.3778, 0.0385, 0.4875], ["La", 0.8951, 0.0824, 0.961], ["O", 0.8035, 0.2421, 0.0533], ["O", 0.21, 0.1297, 0.5488], ["O", 0.7499, 0.445, 0.1732], ["O", 0.2949, 0.1172, 0.3001], ["La", 0.9443, 0.3514, 0.1801], ["O", 0.7669, 0.6441, 0.426], ["O", 0.7827, 0.4157, 0.5854], ["La", 0.9478, 0.4082, 0.8797], ["O", 0.5417, 0.9757, 0.8097], ["O", 0.9851, 0.9563, 0.4408], ["O", 0.5158, 0.6096, 0.4388], ["O", 0.5379, 0.6423, 0.6871], ["La", 0.6397, 0.5344, 0.3075], ["O", 0.5763, 0.7801, 0.9837], ["O", 0.7948, 0.7532, 0.1617], ["O", 0.2714, 0.7009, 0.6768], ["O", 0.0401, 0.7789, 0.2389], ["Zn", 0.9269, 0.7364, 0.7562], ["O", 0.0103, 0.5208, 0.0872], ["O", 0.1896, 0.383, 0.2461], ["Zn", 0.3985, 0.2946, 0.62], ["O", 0.7655, 0.7282, 0.6957], ["O", 0.7354, 0.0535, 0.2922], ["O", 0.738, 0.9917, 0.0332], ["O", 0.918, 0.8461, 0.8916], ["O", 0.5442, 0.6814, 0.1933]]}, "run_times": ["r²SCAN and HSE06 on the channel's crystal in our DFT code (4 atoms): 11 s on 16 vCPUs (Intel Xeon).", "melt, quench and vibrations of the glass with PET-MAD, 6 runs (96 atoms): 1,725 to 1,817 s each on 4 vCPUs (AMD EPYC).", "r²SCAN relaxation of the glass in our DFT code, 6 runs (96 atoms): 185 to 885 s each on 16 vCPUs (AMD EPYC).", "levels of the glass in our DFT code, once with HSE06 and twice with dielectric-dependent PBE0, 6 runs (96 atoms): 302 to 584 s each on 16 vCPUs (AMD EPYC, Intel Xeon).", "melt and quench of the insulator on the channel with PET-MAD, 10 runs (273 atoms): 921 to 1,652 s each on 16 vCPUs (AMD EPYC, Intel Xeon).", "r²SCAN relaxation of the stack in our DFT code, 10 runs (363 atoms): 417 to 1,070 s each on 16 vCPUs (AMD EPYC, Intel Xeon)."]}